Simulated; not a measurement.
{"material": "amorphous SiO₂/largely crystalline HfO₂ with an oxide layer of La, at 10.9×10¹⁴ cations/cm²", "family": "thinner and thicker dipole layers between amorphous silica and largely crystalline hafnia", "design": {"dopant": "La", "codopant": null, "share": 50, "cations": 12}, "added_cations_1e14_per_cm2": {"La": 10.88}, "method": "Learned potentials made this structure. NEP89 quenched the two films, and PET-MAD relaxed them, and then, with every mass set to 25 u, melted the middle of the stack at 5000 K, held it at 3200 K for 4.5 ps, cooled it to 1400 K in 9 ps and then to 100 K, and relaxed it. r²SCAN at 500 eV (PAW, Γ point, dipole correction) then relaxed it for up to 12 steps, towards 0.12 eV/Å. Atoms tagged 0 stayed where the potentials put them, and those tagged 2 moved as one body. The undoped stacks' and crystalline oxides' values were calculated beforehand in the DFT code, with the same PAW files. A threshold shift is the vacuum step of a blank, which is the same stack with a layer of HfO₂, less this stack's. The blank's layer has as many cations as this one. What HSE06 adds to the blank is taken from a blank with eight. No cell was tested for whether bonds still join the silica to the hafnia.", "check_against_measurements": "At this dose the method failed its check. With La, Al and Y, mean shifts from the blank were 0.37 V off, where predicting no shift gives 0.29, though the three came out in the measured order. From the stack with no layer, which wasn't the check's zero, they were 0.20 V off. The measured values were interpolated or scaled from other doses, and the other elements and quantities are unchecked at this one. Measured with La alone, in other stacks: −55 mV for each 10¹⁴/cm² (Suarez-Segovia et al., IEEE Electron Device Letters), and −0.35 V from a cap of unknown dose (Sato et al., VLSI Symposium 2008).", "limits": "There is no silicon channel, gate metal or fixed charge, and the layer was put at the interface by hand. The potentials have no explicit long-range electrostatics. PET-MAD's energies favour large dipoles more than r²SCAN's do, so it probably exaggerates differences between layers. The slab's free faces can set its gap. The melt's height is fixed by an assumed volume for each oxide, which the added thickness mostly repeats.", "note": "This is one small glass. Its step scatters from glass to glass by 0.6 to 1.2 V, depending on the layer, so only the mean of many is a prediction. A state's shares are as the DFT code divides it among the atoms, and another division would give other shares.", "zero_of_the_shifts": "The blank only adds HfO₂ to HfO₂, which should shift nothing, yet its vacuum step lies 0.41 ± 0.05 V from that of the stack with no layer, for an unknown cause. So the zero of these shifts is unsure by about that much, and those from the blank were mostly more negative than the measured ones.", "threshold_shift_of_all_cells_V": {"mean": -0.911, "standard_error": 0.063, "cells": 128, "mean_from_the_stack_with_no_layer": -0.501}, "r2SCAN": {"vacuum_step_hafnia_less_silica_eV": -1.24, "slab_gap_eV": 4.186, "highest_filled_state_shares": {"O": 0.93, "Si": 0.0, "Hf": 0.04, "La": 0.03}, "lowest_empty_state_shares": {"O": 0.49, "Si": 0.01, "Hf": 0.09, "La": 0.41}, "threshold_shift_V": -0.742, "largest_force_left_eV_per_angstrom": 0.117, "dopants": {"La": {"effective_coordination_number": 5.61, "oxygen_bond_angstrom": 2.432, "share_of_its_oxygens_on_Si": 0.45, "share_of_its_oxygens_on_Hf": 0.55}}, "Si_O_Si_bridges": 40, "oxygens_on_one_Si": 16, "O_O_bonds": 0}, "structure_from_the_learned_potentials": {"cell_angstrom": [10.5, 10.5, 31.0], "elements": "O O O O Si O Si O O O O O Si O O Si Si Si O Si Si O O O Si O Si O O Si O O O Si O O O O O Si Si O O Si O O O O O Si Si O O O O O O Si Si O Si O O O Si Si O O Si O O Si O O Hf Hf O O O O O O O O O Hf Hf O Hf O Hf Hf Hf Hf O O Hf O Hf O O O O O O O O Hf Hf O Hf Hf Hf O O O Hf O O O O O O Hf O Hf O O O O O O Hf Hf O O O Hf O O O O Hf Hf O O O O O O La La La La O La O O O La O La La O La O La O O La O O La O", "tags": "101100001101111010111001000011101101111100010001011101000000111001010010112112121122211212111222212212111212222211222221211211111212212111122212111111111111111111111111111111", "positions_angstrom": [[3.27, 7.363, 10.655], [8.443, 6.073, 7.829], [4.278, 5.476, 13.289], [6.361, 0.856, 12.004], [9.724, 2.888, 8.31], [2.887, 0.908, 8.014], [4.263, 3.494, 6.982], [10.034, 6.24, 5.819], [0.845, 9.21, 10.078], [3.31, 8.304, 13.12], [4.219, 4.968, 6.316], [0.852, 6.828, 12.49], [3.525, 1.813, 9.224], [9.812, 6.595, 10.249], [0.329, 3.287, 11.218], [7.697, 0.242, 5.84], [9.636, 2.183, 11.169], [8.454, 5.959, 6.196], [7.806, 4.994, 10.145], [5.181, 5.589, 11.992], [4.502, 7.27, 17.297], [3.634, 6.554, 8.177], [2.22, 6.694, 6.013], [9.859, 0.813, 11.954], [1.938, 1.7, 6.928], [7.77, 4.581, 5.605], [6.352, 8.117, 6.099], [4.83, 7.526, 5.955], [8.396, 3.026, 11.911], [5.657, 0.175, 10.739], [6.493, 4.677, 12.381], [3.028, 2.708, 6.226], [8.9, 8.804, 8.974], [9.038, 5.592, 9.242], [8.655, 2.882, 7.123], [9.263, 1.972, 9.586], [3.934, 7.13, 15.742], [5.801, 8.201, 17.027], [2.53, 2.198, 10.444], [7.968, 4.574, 11.692], [7.491, 9.409, 8.483], [9.236, 10.458, 5.396], [0.541, 7.594, 7.914], [9.874, 6.828, 11.881], [6.641, 9.567, 5.367], [3.904, 3.24, 8.575], [10.012, 4.357, 8.945], [6.766, 9.855, 9.871], [6.643, 8.289, 7.682], [3.428, 6.01, 9.746], [9.655, 1.968, 15.578], [5.567, 7.236, 12.016], [7.672, 0.173, 7.474], [2.25, 4.921, 10.161], [0.144, 10.117, 7.681], [0.609, 8.67, 5.512], [5.844, 3.1, 6.811], [0.024, 8.908, 8.762], [0.727, 7.261, 6.313], [7.322, 1.73, 5.288], [1.912, 3.584, 11.079], [2.389, 3.667, 12.633], [4.742, 5.294, 10.457], [1.306, 0.767, 5.756], [0.179, 10.134, 6.051], [4.18, 8.136, 11.774], [0.671, 2.4, 7.729], [8.735, 0.758, 14.937], [3.73, 6.478, 6.58], [7.495, 7.1, 5.553], [4.884, 1.176, 9.758], [7.357, 3.101, 6.194], [10.01, 5.444, 21.952], [4.842, 1.839, 22.03], [7.329, 7.164, 25.284], [0.739, 3.689, 21.598], [2.736, 3.916, 15.681], [8.477, 1.915, 25.712], [4.992, 5.413, 22.014], [8.803, 3.666, 23.899], [10.181, 1.911, 22.076], [10.416, 8.92, 22.021], [3.227, 5.411, 25.71], [0.829, 3.662, 23.706], [0.79, 8.914, 25.665], [0.938, 0.347, 21.563], [8.738, 5.228, 16.054], [8.478, 8.913, 25.712], [8.803, 5.349, 20.037], [6.078, 3.667, 23.7], [3.96, 8.909, 20.121], [3.725, 1.732, 20.127], [0.921, 7.015, 21.599], [7.329, 3.665, 25.286], [3.233, 8.918, 25.709], [6.036, 8.916, 25.654], [4.669, 8.917, 24.179], [10.277, 0.063, 20.03], [9.92, 8.915, 24.19], [3.232, 1.915, 25.708], [10.388, 7.327, 19.86], [3.548, 3.665, 23.891], [4.896, 8.987, 22.03], [2.078, 2.257, 21.168], [3.411, 8.17, 18.168], [3.553, 7.165, 23.899], [4.539, 9.594, 11.225], [4.668, 1.917, 24.179], [7.332, 0.163, 25.286], [0.788, 1.916, 25.667], [9.92, 1.916, 24.191], [2.082, 3.663, 25.289], [6.223, 0.192, 21.648], [6.405, 9.322, 14.506], [8.801, 7.168, 23.894], [6.032, 5.416, 25.656], [2.082, 7.165, 25.29], [6.079, 7.163, 23.698], [0.831, 7.168, 23.705], [5.227, 7.332, 20.038], [3.552, 0.167, 23.892], [10.294, 3.756, 19.83], [1.884, 5.51, 18.334], [2.087, 0.164, 25.291], [4.763, 5.75, 17.779], [6.433, 7.099, 21.588], [8.057, 9.972, 18.901], [2.578, 7.705, 20.855], [7.872, 7.167, 20.061], [0.784, 5.419, 25.658], [7.452, 5.324, 21.703], [8.474, 5.417, 25.709], [4.666, 5.414, 24.181], [6.281, 3.644, 21.45], [6.036, 1.918, 25.653], [5.139, 0.178, 19.877], [1.996, 5.237, 21.534], [2.546, 2.442, 14.23], [7.354, 1.802, 21.376], [8.805, 0.165, 23.9], [0.831, 0.164, 23.71], [6.08, 0.164, 23.699], [8.984, 8.879, 20.29], [9.916, 5.418, 24.185], [7.523, 9.095, 21.68], [8.275, 7.02, 15.486], [2.32, 0.473, 13.708], [0.297, 5.488, 15.878], [3.103, 2.28, 18.282], [9.313, 8.299, 12.256], [8.754, 1.841, 19.423], [2.177, 6.088, 14.321], [0.786, 7.199, 17.51], [4.828, 3.447, 17.032], [9.631, 1.968, 17.215], [7.208, 10.063, 16.729], [4.881, 3.44, 19.943], [8.911, 5.625, 12.49], [9.086, 5.466, 17.974], [1.1, 9.484, 12.232], [4.42, 2.096, 14.767], [3.314, 9.548, 15.215], [3.67, 5.551, 19.967], [6.422, 1.715, 16.595], [7.962, 9.975, 12.975], [1.546, 8.32, 15.491], [6.149, 6.947, 14.728], [6.677, 4.649, 15.58], [8.922, 3.342, 15.072], [1.144, 3.571, 17.434], [0.746, 2.097, 15.245], [7.516, 3.844, 19.722], [6.674, 2.582, 14.359], [2.618, 10.416, 20.513]]}, "structure_after_r2SCAN": {"cell_angstrom": [10.5, 10.5, 31.0], "elements": "O O O O Si O Si O O O O O Si O O Si Si Si O Si Si O O O Si O Si O O Si O O O Si O O O O O Si Si O O Si O O O O O Si Si O O O O O O Si Si O Si O O O Si Si O O Si O O Si O O Hf Hf O O O O O O O O O Hf Hf O Hf O Hf Hf Hf Hf O O Hf O Hf O O O O O O O O Hf Hf O Hf Hf Hf O O O Hf O O O O O O Hf O Hf O O O O O O Hf Hf O O O Hf O O O O Hf Hf O O O O O O La La La La O La O O O La O La La O La O La O O La O O La O", "tags": "101100001101111010111001000011101101111100010001011101000000111001010010112112121122211212111222212212111212222211222221211211111212212111122212111111111111111111111111111111", "positions_angstrom": [[3.246, 7.332, 10.603], [8.443, 6.073, 7.829], [4.268, 5.479, 13.183], [6.267, 0.914, 11.962], [9.724, 2.888, 8.31], [2.887, 0.908, 8.014], [4.263, 3.494, 6.982], [10.034, 6.24, 5.819], [0.835, 9.198, 10.084], [3.323, 8.289, 13.03], [4.219, 4.968, 6.316], [0.84, 6.795, 12.365], [3.53, 1.811, 9.207], [9.768, 6.606, 10.202], [0.32, 3.222, 11.19], [7.697, 0.242, 5.84], [9.61, 2.137, 11.135], [8.454, 5.959, 6.196], [7.779, 4.961, 10.093], [5.172, 5.576, 11.892], [4.265, 7.321, 17.127], [3.634, 6.554, 8.177], [2.22, 6.694, 6.013], [9.808, 0.76, 11.91], [1.938, 1.7, 6.928], [7.77, 4.581, 5.605], [6.352, 8.117, 6.099], [4.83, 7.526, 5.955], [8.364, 2.984, 11.851], [5.632, 0.191, 10.687], [6.478, 4.662, 12.303], [3.028, 2.708, 6.226], [8.898, 8.796, 8.951], [9.021, 5.577, 9.226], [8.655, 2.882, 7.123], [9.247, 1.947, 9.551], [3.719, 7.11, 15.578], [5.525, 8.292, 16.816], [2.553, 2.185, 10.435], [7.956, 4.532, 11.632], [7.491, 9.409, 8.483], [9.236, 10.458, 5.396], [0.541, 7.594, 7.914], [9.843, 6.794, 11.824], [6.641, 9.567, 5.367], [3.904, 3.24, 8.575], [10.012, 4.357, 8.945], [6.802, 9.869, 9.892], [6.643, 8.289, 7.682], [3.394, 5.979, 9.71], [9.521, 1.978, 15.328], [5.567, 7.223, 11.892], [7.672, 0.173, 7.474], [2.206, 4.895, 10.095], [0.144, 10.117, 7.681], [0.609, 8.67, 5.512], [5.844, 3.1, 6.811], [0.024, 8.908, 8.762], [0.727, 7.261, 6.313], [7.322, 1.73, 5.288], [1.889, 3.567, 11.024], [2.379, 3.701, 12.565], [4.718, 5.248, 10.378], [1.306, 0.767, 5.756], [0.179, 10.134, 6.051], [4.169, 8.127, 11.677], [0.671, 2.4, 7.729], [8.569, 0.78, 14.712], [3.73, 6.478, 6.58], [7.495, 7.1, 5.553], [4.91, 1.169, 9.661], [7.357, 3.101, 6.194], [9.603, 5.552, 21.621], [4.458, 1.932, 21.718], [6.934, 7.272, 24.959], [0.323, 3.792, 21.271], [2.605, 3.94, 15.516], [8.082, 2.022, 25.387], [4.628, 5.521, 21.716], [8.408, 3.774, 23.574], [9.782, 2.026, 21.766], [10.017, 9.026, 21.708], [2.832, 5.519, 25.384], [0.434, 3.77, 23.381], [0.395, 9.022, 25.34], [0.529, 0.476, 21.235], [8.554, 5.29, 15.753], [8.083, 9.02, 25.387], [8.42, 5.444, 19.695], [5.683, 3.774, 23.374], [3.576, 9.021, 19.847], [3.339, 1.812, 19.849], [0.53, 7.115, 21.275], [6.934, 3.772, 24.96], [2.838, 9.026, 25.383], [5.642, 9.024, 25.328], [4.274, 9.024, 23.854], [9.88, 0.178, 19.718], [9.526, 9.023, 23.865], [2.837, 2.023, 25.383], [10.018, 7.45, 19.533], [3.154, 3.772, 23.566], [4.5, 9.11, 21.722], [1.659, 2.372, 20.807], [3.111, 8.245, 17.886], [3.158, 7.273, 23.574], [4.529, 9.58, 11.116], [4.273, 2.024, 23.853], [6.937, 0.271, 24.96], [0.393, 2.024, 25.342], [9.525, 2.023, 23.866], [1.687, 3.771, 24.964], [5.859, 0.289, 21.325], [6.206, 9.389, 14.319], [8.406, 7.276, 23.569], [5.637, 5.523, 25.331], [1.687, 7.272, 24.964], [5.684, 7.271, 23.372], [0.436, 7.275, 23.38], [4.861, 7.456, 19.752], [3.157, 0.275, 23.567], [9.884, 3.845, 19.504], [1.57, 5.6, 18.093], [1.692, 0.272, 24.965], [4.56, 5.822, 17.627], [6.07, 7.19, 21.281], [7.633, 10.086, 18.685], [2.19, 7.804, 20.552], [7.508, 7.271, 19.766], [0.39, 5.527, 25.332], [7.077, 5.404, 21.374], [8.08, 5.525, 25.383], [4.271, 5.522, 23.856], [5.916, 3.734, 21.126], [5.641, 2.025, 25.327], [4.753, 0.273, 19.573], [1.584, 5.339, 21.25], [2.48, 2.441, 14.123], [6.966, 1.909, 21.029], [8.41, 0.272, 23.574], [0.436, 0.271, 23.384], [5.685, 0.272, 23.374], [8.609, 8.982, 20.017], [9.521, 5.526, 23.859], [7.14, 9.182, 21.408], [8.12, 7.1, 15.2], [2.308, 0.484, 13.579], [0.125, 5.518, 15.638], [2.831, 2.328, 17.989], [9.264, 8.238, 12.24], [8.33, 1.957, 19.0], [2.092, 6.028, 14.178], [0.508, 7.289, 17.204], [4.739, 3.519, 16.94], [9.532, 1.932, 16.957], [6.996, 10.109, 16.475], [4.505, 3.532, 19.649], [8.921, 5.56, 12.429], [8.784, 5.578, 17.662], [1.042, 9.424, 12.284], [4.348, 2.099, 14.712], [3.25, 9.552, 15.103], [3.3, 5.653, 19.729], [6.397, 1.815, 16.582], [7.873, 9.928, 12.811], [1.362, 8.399, 15.192], [5.94, 7.001, 14.583], [6.525, 4.707, 15.391], [8.772, 3.359, 14.867], [0.933, 3.615, 17.187], [0.598, 2.118, 14.952], [7.099, 3.966, 19.346], [6.535, 2.594, 14.178], [2.221, 10.518, 20.212]]}, "run_times": ["melt and quench of 2 cells with the learned potential PET-MAD, 64 runs (174 atoms): 2,395 to 6,739 s each on 4 vCPUs (AMD EPYC, Intel Xeon).", "r²SCAN relaxation, 128 runs (174 atoms): 139 to 1,175 s each on 16 vCPUs (AMD EPYC, Intel Xeon).", "HSE06 single point, 4 runs (174 atoms): 492 to 1,382 s each on 16 vCPUs (AMD EPYC, Intel Xeon)."]}